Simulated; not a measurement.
{"material": "amorphous SiO₂/largely crystalline HfO₂ with an oxide layer of 75% Dy and 25% Tl", "family": "dipole layers between amorphous silica and largely crystalline hafnia", "design": {"dopant": "Tl", "codopant": "Dy", "share": 75}, "added_cations_1e14_per_cm2": {"Dy": 5.44, "Tl": 1.81}, "method": "Learned potentials made this structure. NEP89 quenched the two films, and PET-MAD relaxed them, and then, with every mass set to 25 u, melted the middle of the stack at 5000 K, held it at 3200 K for 4.5 ps, cooled it to 1400 K in 9 ps and then to 100 K, and relaxed it. r²SCAN in our DFT code at 500 eV (PAW, Γ point, dipole correction) then relaxed it for up to 12 steps, towards 0.12 eV/Å. Atoms tagged 0 stayed where the potentials put them, and those tagged 2 moved as one body. The undoped stacks' and crystalline oxides' values were calculated beforehand in our DFT code, with the same PAW files. A threshold shift is the vacuum step of a blank, which is the same stack with a layer of HfO₂, less this stack's. The learned potential is poor for open 4f shells, so it melted Y in place of Dy, and only the DFT relaxation tells the two apart. There Dy is trivalent, with its 4f electrons held in the core, so their levels are left out of the gap.", "check_against_measurements": "This method missed its check: for six elements, differences between mean shifts were 0.32 V off, where 0.25 was allowed and predicting no change gives 0.44. That supports a large change's direction, and not its size. The other quantities are unchecked. Measured with Dy alone, in other stacks: about −0.25 V from a 1 nm cap, of which an unknown share reached the interface (Van Elshocht et al., Journal of Vacuum Science and Technology B 27, 209, 2009). No measured shift was compared for Tl.", "limits": "There is no silicon channel, gate metal or fixed charge, and the layer was put at the interface by hand. The potentials have no explicit long-range electrostatics. PET-MAD's energies favour large dipoles more than r²SCAN's do, so it probably exaggerates differences between layers. The slab's free faces can set its gap. The melt's height is fixed by an assumed volume for each oxide, which the added thickness mostly repeats.", "note": "This is one small glass. Its step scatters from glass to glass by 0.6 to 1.2 V, depending on the layer, so only the mean of many is a prediction. A state's shares are as our DFT code divides it among the atoms, and another division would give other shares.", "caution": "Some of these results are doubtful; see the notes after them.", "zero_of_the_shifts": "The blank only adds HfO₂ to HfO₂, which should shift nothing, yet its vacuum step lies 0.26 ± 0.05 V from that of the stack with no layer, for an unknown cause. So the zero of these shifts is unsure by about that much, and those from the blank were mostly more negative than the measured ones.", "threshold_shift_of_all_cells_V": {"mean": -0.504, "standard_error": 0.078, "cells": 124, "mean_from_the_stack_with_no_layer": -0.222}, "r2SCAN": {"vacuum_step_hafnia_less_silica_eV": -0.353, "slab_gap_eV": 3.791, "highest_filled_state_shares": {"O": 0.95, "Si": 0.0, "Hf": 0.04, "Dy": 0.0, "Tl": 0.01}, "lowest_empty_state_shares": {"O": 0.61, "Si": 0.37, "Hf": 0.0, "Dy": 0.01, "Tl": 0.0}, "threshold_shift_V": -1.167, "largest_force_left_eV_per_angstrom": 0.082, "dopants": {"Dy": {"effective_coordination_number": 5.57, "oxygen_bond_angstrom": 2.278, "share_of_its_oxygens_on_Si": 0.44, "share_of_its_oxygens_on_Hf": 0.59}, "Tl": {"effective_coordination_number": 7.12, "oxygen_bond_angstrom": 2.903, "share_of_its_oxygens_on_Si": 0.41, "share_of_its_oxygens_on_Hf": 0.76}}, "Si_O_Si_bridges": 40, "oxygens_on_one_Si": 15, "O_O_bonds": 0}, "structure_from_the_learned_potentials": {"cell_angstrom": [10.5, 10.5, 30.0], "elements": "O Si O Si O O O Si O O Si Si O O Si Si O Si O Si O O O O O O Si O O Si Si O Si O O O O O O O O O Si O Si Si Si Si O O O O O O O O Si Si O O O O Si Si O O Si O O O O Si O O Hf O Hf O O O O O O O Hf Hf O Hf O O O O O O O O O O O Hf O Hf O O O Hf Hf O Hf O Hf O O O O Hf O O O O O Hf Hf Hf O Hf O Hf O O O O O Hf Hf O Hf Hf Hf O Hf O Hf O O Dy O O Dy O Dy Tl O Dy O O Dy Dy O O Tl O", "tags": "100110101110011100010110001110011100100000011001011110001000101100111110121121111111111222122111222222212111222122212121222111112221211222211122111111111111111111", "positions_angstrom": [[6.504, 1.347, 12.634], [8.084, 5.656, 6.927], [2.458, 1.23, 8.123], [10.238, 9.922, 12.889], [4.253, 6.194, 10.228], [4.621, 7.228, 5.832], [2.45, 3.039, 10.187], [8.967, 0.831, 7.511], [4.215, 7.288, 12.56], [5.978, 8.777, 11.147], [2.93, 3.356, 11.705], [7.81, 8.662, 7.128], [7.625, 8.585, 8.761], [8.361, 6.71, 11.095], [3.326, 6.427, 11.53], [6.886, 9.391, 9.978], [8.011, 5.58, 8.555], [2.859, 3.557, 6.094], [8.404, 7.239, 6.6], [6.71, 5.03, 15.586], [5.014, 1.647, 7.57], [4.206, 8.729, 16.085], [7.146, 3.688, 11.749], [6.356, 9.006, 6.496], [0.539, 3.223, 8.291], [4.599, 8.04, 8.295], [6.016, 2.522, 11.601], [9.082, 5.025, 13.245], [6.617, 8.153, 13.577], [5.016, 5.669, 6.246], [3.93, 6.607, 8.722], [8.427, 9.82, 10.547], [1.279, 7.398, 9.581], [2.896, 4.964, 12.069], [9.648, 1.973, 6.562], [4.716, 5.544, 7.824], [0.201, 10.498, 11.409], [10.43, 6.488, 9.279], [6.643, 5.344, 6.162], [5.637, 10.237, 9.085], [2.336, 6.854, 8.479], [2.965, 3.714, 7.705], [6.07, 1.26, 8.717], [8.534, 2.568, 13.746], [5.34, 8.523, 12.651], [10.417, 3.417, 6.773], [4.815, 8.59, 6.766], [2.952, 8.002, 16.858], [9.85, 0.458, 8.806], [10.237, 8.348, 12.927], [8.776, 0.064, 13.284], [1.978, 2.634, 12.742], [1.948, 7.162, 11.048], [3.967, 4.629, 5.499], [7.546, 1.38, 8.069], [0.984, 8.976, 9.371], [7.672, 1.131, 13.769], [3.644, 0.997, 6.981], [3.87, 9.921, 6.551], [9.304, 4.615, 6.542], [4.496, 2.939, 11.946], [1.226, 3.705, 5.79], [8.87, 6.339, 9.703], [7.9, 4.004, 13.155], [8.76, 9.914, 6.723], [3.258, 1.998, 5.734], [10.088, 9.95, 10.019], [4.552, 9.728, 13.381], [6.033, 2.147, 10.043], [6.614, 4.408, 14.098], [0.775, 0.065, 13.971], [2.073, 2.758, 8.658], [8.57, 0.595, 18.223], [3.245, 9.097, 22.679], [8.395, 2.282, 17.149], [8.09, 7.971, 20.685], [1.493, 7.982, 22.965], [3.243, 2.246, 18.406], [1.729, 7.999, 20.84], [2.363, 1.499, 15.634], [9.575, 9.958, 20.333], [6.321, 0.191, 19.893], [4.709, 2.623, 20.814], [1.796, 5.253, 20.45], [3.029, 3.502, 19.896], [3.249, 6.78, 20.209], [5.109, 7.334, 20.745], [10.244, 0.07, 24.068], [8.492, 4.167, 24.494], [4.991, 4.166, 24.501], [4.153, 5.049, 19.179], [8.495, 1.361, 24.442], [1.495, 9.421, 24.491], [6.546, 4.295, 20.158], [1.554, 4.114, 18.243], [7.098, 6.089, 18.386], [10.243, 9.097, 22.678], [8.492, 9.419, 24.493], [4.993, 6.61, 24.444], [3.245, 5.317, 24.07], [10.24, 1.32, 22.483], [3.245, 0.066, 24.07], [1.49, 6.611, 24.436], [9.552, 8.476, 18.223], [1.489, 1.362, 24.44], [10.123, 1.263, 20.03], [10.495, 4.452, 19.789], [6.578, 2.539, 18.271], [6.743, 0.068, 24.07], [3.246, 3.847, 22.679], [8.492, 2.731, 22.968], [8.557, 2.413, 20.809], [6.739, 3.848, 22.68], [3.245, 1.32, 22.488], [4.994, 9.418, 24.497], [0.914, 5.497, 16.717], [6.738, 6.571, 22.488], [0.822, 0.753, 18.415], [6.741, 9.099, 22.678], [1.175, 2.68, 20.632], [10.243, 6.569, 22.483], [8.492, 7.982, 22.967], [6.742, 5.316, 24.072], [1.55, 2.258, 17.294], [10.266, 6.005, 18.371], [7.766, 9.52, 19.271], [9.903, 6.344, 15.772], [8.552, 7.095, 17.118], [1.496, 4.169, 24.493], [3.244, 6.57, 22.486], [4.997, 1.361, 24.446], [8.99, 5.511, 20.512], [8.494, 6.608, 24.437], [5.897, 4.47, 18.242], [7.054, 6.182, 20.477], [10.244, 3.845, 22.678], [4.993, 7.98, 22.969], [1.495, 2.731, 22.966], [10.244, 5.317, 24.067], [8.688, 8.664, 15.665], [6.602, 2.105, 20.298], [6.983, 8.606, 17.695], [4.992, 2.73, 22.97], [6.742, 1.322, 22.486], [5.294, 4.908, 16.348], [10.234, 9.928, 16.7], [0.999, 3.784, 15.741], [1.737, 9.033, 16.398], [2.867, 10.116, 14.725], [3.101, 7.779, 18.454], [6.438, 9.094, 15.63], [3.604, 4.087, 14.716], [7.192, 6.563, 15.564], [0.468, 2.333, 14.207], [2.518, 6.54, 16.247], [7.142, 0.822, 15.265], [8.698, 7.139, 13.704], [10.242, 7.651, 20.151], [9.702, 2.995, 18.521], [7.728, 4.126, 16.497], [3.569, 10.411, 19.981], [9.981, 1.59, 16.105]]}, "structure_after_r2SCAN": {"cell_angstrom": [10.5, 10.5, 30.0], "elements": "O Si O Si O O O Si O O Si Si O O Si Si O Si O Si O O O O O O Si O O Si Si O Si O O O O O O O O O Si O Si Si Si Si O O O O O O O O Si Si O O O O Si Si O O Si O O O O Si O O Hf O Hf O O O O O O O Hf Hf O Hf O O O O O O O O O O O Hf O Hf O O O Hf Hf O Hf O Hf O O O O Hf O O O O O Hf Hf Hf O Hf O Hf O O O O O Hf Hf O Hf Hf Hf O Hf O Hf O O Dy O O Dy O Dy Tl O Dy O O Dy Dy O O Tl O", "tags": "100110101110011100010110001110011100100000011001011110001000101100111110121121111111111222122111222222212111222122212121222111112221211222211122111111111111111111", "positions_angstrom": [[6.553, 1.312, 12.566], [8.084, 5.656, 6.927], [2.458, 1.23, 8.123], [10.274, 9.894, 12.862], [4.261, 6.194, 10.222], [4.621, 7.228, 5.832], [2.469, 3.041, 10.179], [8.967, 0.831, 7.511], [4.222, 7.299, 12.545], [5.974, 8.79, 11.143], [2.957, 3.339, 11.705], [7.81, 8.662, 7.128], [7.625, 8.585, 8.761], [8.346, 6.702, 11.094], [3.339, 6.418, 11.528], [6.893, 9.39, 9.98], [8.011, 5.58, 8.555], [2.859, 3.557, 6.094], [8.404, 7.239, 6.6], [6.73, 4.978, 15.556], [5.014, 1.647, 7.57], [4.204, 8.682, 16.081], [7.179, 3.67, 11.714], [6.356, 9.006, 6.496], [0.539, 3.223, 8.291], [4.599, 8.04, 8.295], [6.041, 2.515, 11.581], [9.122, 5.003, 13.195], [6.663, 8.09, 13.537], [5.016, 5.669, 6.246], [3.93, 6.607, 8.722], [8.436, 9.815, 10.544], [1.28, 7.398, 9.584], [2.934, 4.949, 12.061], [9.648, 1.973, 6.562], [4.716, 5.544, 7.824], [0.221, 10.512, 11.392], [10.43, 6.488, 9.279], [6.643, 5.344, 6.162], [5.637, 10.237, 9.085], [2.336, 6.854, 8.479], [2.965, 3.714, 7.705], [6.07, 1.26, 8.717], [8.559, 2.545, 13.704], [5.375, 8.502, 12.655], [10.417, 3.417, 6.773], [4.815, 8.59, 6.766], [2.94, 7.942, 16.816], [9.85, 0.458, 8.806], [10.24, 8.323, 12.838], [8.828, 0.055, 13.268], [1.991, 2.614, 12.725], [1.955, 7.14, 11.042], [3.967, 4.629, 5.499], [7.546, 1.38, 8.069], [0.984, 8.976, 9.371], [7.701, 1.11, 13.723], [3.644, 0.997, 6.981], [3.87, 9.921, 6.551], [9.304, 4.615, 6.542], [4.52, 2.913, 11.946], [1.226, 3.705, 5.79], [8.875, 6.314, 9.716], [7.937, 3.987, 13.118], [8.76, 9.914, 6.723], [3.258, 1.998, 5.734], [10.093, 9.952, 10.018], [4.64, 9.697, 13.455], [6.022, 2.164, 10.02], [6.647, 4.382, 14.055], [0.821, 0.004, 13.946], [2.073, 2.758, 8.658], [8.574, 0.564, 18.192], [3.223, 9.046, 22.632], [8.398, 2.253, 17.123], [8.054, 7.94, 20.631], [1.47, 7.932, 22.917], [3.206, 2.216, 18.371], [1.705, 7.962, 20.799], [2.317, 1.482, 15.622], [9.568, 9.899, 20.289], [6.319, 0.165, 19.844], [4.693, 2.587, 20.758], [1.751, 5.214, 20.419], [2.995, 3.454, 19.871], [3.212, 6.734, 20.186], [5.08, 7.294, 20.695], [10.221, 0.019, 24.02], [8.47, 4.116, 24.446], [4.969, 4.116, 24.454], [4.122, 5.006, 19.166], [8.472, 1.31, 24.395], [1.473, 9.37, 24.444], [6.53, 4.262, 20.121], [1.536, 4.105, 18.208], [7.05, 6.049, 18.339], [10.22, 9.046, 22.631], [8.469, 9.368, 24.446], [4.97, 6.559, 24.396], [3.222, 5.266, 24.022], [10.218, 1.269, 22.435], [3.223, 0.015, 24.023], [1.468, 6.56, 24.389], [9.532, 8.44, 18.18], [1.467, 1.312, 24.392], [10.109, 1.206, 19.997], [10.458, 4.412, 19.766], [6.586, 2.515, 18.227], [6.721, 0.017, 24.022], [3.223, 3.796, 22.631], [8.469, 2.681, 22.92], [8.552, 2.386, 20.74], [6.717, 3.797, 22.633], [3.222, 1.269, 22.44], [4.971, 9.367, 24.449], [0.888, 5.468, 16.684], [6.715, 6.52, 22.44], [0.803, 0.702, 18.383], [6.718, 9.048, 22.63], [1.152, 2.634, 20.594], [10.22, 6.518, 22.436], [8.469, 7.932, 22.92], [6.719, 5.265, 24.024], [1.487, 2.243, 17.286], [10.224, 5.961, 18.327], [7.76, 9.491, 19.219], [9.894, 6.336, 15.729], [8.522, 7.054, 17.093], [1.473, 4.118, 24.446], [3.222, 6.52, 22.438], [4.974, 1.31, 24.398], [8.961, 5.496, 20.462], [8.472, 6.557, 24.39], [5.846, 4.428, 18.226], [7.014, 6.157, 20.434], [10.222, 3.794, 22.631], [4.971, 7.929, 22.921], [1.472, 2.68, 22.919], [10.222, 5.266, 24.019], [8.68, 8.629, 15.614], [6.588, 2.075, 20.262], [6.987, 8.574, 17.636], [4.97, 2.679, 22.923], [6.719, 1.271, 22.438], [5.313, 4.815, 16.305], [10.228, 9.879, 16.671], [0.955, 3.759, 15.704], [1.736, 8.987, 16.357], [2.886, 10.106, 14.75], [3.052, 7.706, 18.41], [6.433, 9.065, 15.567], [3.553, 4.083, 14.733], [7.174, 6.523, 15.54], [0.468, 2.275, 14.19], [2.505, 6.487, 16.182], [7.142, 0.783, 15.2], [8.74, 7.111, 13.722], [10.213, 7.594, 20.112], [9.736, 2.952, 18.45], [7.79, 4.095, 16.432], [3.565, 10.356, 19.928], [9.975, 1.535, 16.07]]}, "notes_on_the_results": {"known_limit": "Where our DFT code holds a lanthanide's 4f shell in the core, it uses pslibrary's PAW files with an added f projector. That projector was set by agreement with VASP, so a repeat in VASP isn't wholly independent. "}, "run_times": ["melt and quench of 2 cells with the learned potential PET-MAD, 64 runs (162 atoms): 2,609 to 7,715 s each on 4 vCPUs (AMD EPYC, Intel Xeon).", "r²SCAN relaxation in our DFT code, 124 runs (162 atoms): 99 to 851 s each on 16 vCPUs (AMD EPYC, Intel Xeon).", "HSE06 single point in our DFT code, 4 runs (162 atoms): 441 to 795 s each on 16 vCPUs (AMD EPYC, Intel Xeon)."]}